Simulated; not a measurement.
{"formula": "Sr2La6Cu3TiO16", "space_group": "Cmmm", "property": "altermagnetism and spin splitting", "method": {"name": "r²SCAN+U (U = 3 eV on Cu and 1.4 eV on Ti)", "program": "dft", "known_error": "Its classing of a given order agreed with a second analysis for all 137 antiferromagnets in our tests, so it is as sure as the calculated order and structure."}, "notes": ["The remaining notes are on the crystal's structure and ground state.", "In our tests on ten oxides and oxychlorides of divalent Cu, the gap in r²SCAN with a U missed measured ones by 0.4 eV on average, and was from 1.0 too narrow to 0.4 too wide.", "r²SCAN+U can choose the wrong magnetic order, or give one to a crystal that really has none."], "values": {"is_altermagnet": false, "largest_spin_moment_within_a_sphere_μB": 0.65}, "structure": {"cell": {"a": 5.398, "b": 13.07, "c": 10.796}, "sites": [["Sr", "4i", 0, 0.1435, 0], ["La", "4j", 0, 0.1385, 0.5], ["La", "8n", 0, 0.36, 0.2561], ["Cu", "2c", 0.5, 0, 0.5], ["Cu", "4k", 0, 0, 0.2486], ["Ti", "2b", 0.5, 0, 0], ["O", "4i", 0, 0.3422, 0], ["O", "4j", 0, 0.3169, 0.5], ["O", "8n", 0, 0.1851, 0.259], ["O", "8o", 0.2494, 0, 0.375], ["O", "8o", 0.2543, 0, 0.1261]], "relaxed_in": "r²SCAN+U (U = 3 eV on Cu and 1.4 eV on Ti)", "starting_structure": "a calculated one from the Materials Project"}, "ground_state": {"method": "r²SCAN+U", "program": "dft", "energy_above_hull_meV_per_atom": 23, "magnetic_order": "antiferromagnetic"}, "notes_on_the_results": {"notes": ["In the calculated order, spins are opposed in all of the Cu1–Cu2 pairs at 3.83 Å and in all of the Cu2–Cu2 pairs at 5.37 Å. An element's sites are numbered as they come in the structure. The real crystal's pattern can be another.", "It isn't an altermagnet, since a translation takes one spin's atoms to the other's, which makes the two spins' bands the same at every k-point. None of the orders that were searched is one."]}}